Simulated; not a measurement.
{"formula": "Cs2HfI6", "space_group": "Fm-3m", "property": "Bader charges", "method": {"name": "r²SCAN+rVV10, with Bader's analysis of the density", "program": "our DFT code", "known_error": "In our tests on over 100 crystals, our DFT code's and VASP's mean charges of an element differed by 0.01 e in the median, and by about 0.3 e at most, in perchlorates, where our DFT code's match a calculation with all the electrons."}, "notes": ["A Bader charge is not an oxidation state: in a salt it's usually smaller, and in an alloy it also counts how the atoms share the space.", "Our own script averages the atoms' charges, and gives any maximum of the density on a bond between two like atoms of a non-metal or metalloid to those atoms.", "The values leave out spin–orbit coupling.", "The remaining notes are on the crystal's structure and ground state.", "The gap of a halide in r²SCAN+rVV10 is typically 25 to 35% too narrow, by our tests.", "With spin–orbit coupling a gap in r²SCAN+rVV10 is usually too narrow, so it needn't be nearer the real one than the gap without."], "structure": {"cell": {"a": 11.579}, "sites": [["Cs", "8c", 0.25, 0.25, 0.25], ["Hf", "4a", 0, 0, 0], ["I", "24e", 0.2456, 0, 0]], "relaxed_in": "r²SCAN+rVV10", "starting_structure": "a measured one from the Crystallography Open Database"}, "values": {"mean_charges_e": {"Cs": 0.84, "Hf": 2.1, "I": -0.63}, "mean_basin_volumes_Å3": {"Cs": 40.0, "Hf": 13.9, "I": 49.0}}, "ground_state": {"method": "r²SCAN+rVV10", "program": "our DFT code", "energy_above_hull_meV_per_atom": 0, "magnetic_order": "none"}, "run_times": {"this_property": ["Our DFT code, r²SCAN+rVV10 single point with Bader charges (9 atoms, 5×5×5 k-mesh): 19 s on 4 vCPUs (AMD EPYC)."]}}